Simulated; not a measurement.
{"formula": "Pb2U3S8", "space_group": "C2/m", "property": "relaxed structure and formation energy", "method": {"name": "r²SCAN+rVV10", "program": "dft", "known_error": "On compounds of Pa to Cm in our tests, with or without rVV10, it missed over 50 measured formation enthalpies by 0.07 to 0.08 eV per atom and 147 volumes by 2.2% on average. Its competing phases and elements may have used any of our builds. Put on one zero, their energies agreed within 0.13 meV per atom in nine of ten, but about one magnetic run in fifty ended in another state."}, "notes": ["A learned potential took the relaxation's first steps, and DFT finished it. No distortion of lower symmetry was looked for, except any that an order of spins or orbitals brings, so the crystal may be unstable against one.", "The values with spin–orbit coupling rest on a further run, with no atom moved and the spins started along c. All the others leave it out. With Pa to Cm we haven't tested the coupling's effect on the formation energy against measurement, and it can differ much between functionals and between programs.", "The hull is built from a list of measured and predicted phases of these elements, in the same method. Most of those were relaxed by a learned potential and then loosely by DFT, which in a few left the potential's cell as it was.", "In our tests the cohesive energies of Th to Cm missed by up to 1 eV per atom.", "Without spin–orbit coupling, which lowers free atoms of Tl, Pb, Bi and Po, the cohesive energy is too high.", "The states at the Fermi level are averaged over about 0.1 eV.", "A label such as U1 counts that element's sites, in the structure's order.", "The formation energy is relative to fcc Pb, α-U and orthorhombic S₈.", "Our list of phases has no other structure of this formula, so none was compared.", "A partly filled 5f shell has several states in r²SCAN, and a calculation can end in one that is up to 0.1 eV per atom above the lowest, with another gap and another ranking of the magnetic orders.", "The moments on uranium are the spins alone, without the orbital moment, which opposes the spin and is usually as large or larger. The real moments on uranium, and their order, may be quite different, or they may vanish.", "Uranium has no stable isotope, so this crystal is radioactive.", "r²SCAN puts the filled 5f levels of uranium too high and the empty ones too low, which can close a gap, and then makes its magnetic order unreliable.", "r²SCAN+rVV10 can give a metal moments that are too large, or that the real one lacks, and can choose the wrong order."], "caution": "Some of these results are doubtful; see the notes after them.", "values": {"formation_energy_eV_per_atom": -1.36, "energy_above_hull_meV_per_atom": 104, "cohesive_energy_eV_per_atom": 5.12, "band_gap_eV": 0.0, "states_at_fermi_level_per_eV_per_atom": 0.34, "unenhanced_sommerfeld_coefficient_mJ_per_K2_per_mol_of_atoms": 0.81, "density_g_per_cm3": 6.21, "volume_Å3_per_atom": 28.47, "magnetic_order": "ferromagnetic", "kind_of_order_is_decided_in_this_method": false, "net_moment_μB_per_formula_unit": 6.0, "formation_energy_with_spin_orbit_eV_per_atom": -1.324, "band_gap_with_spin_orbit_eV": 0.0, "states_at_fermi_level_with_spin_orbit_per_eV_per_atom": 0.36, "dimensions_of_bonding": 3, "is_polar": false, "nearest_neighbours_Å": {"U–S": 2.64, "Pb–S": 2.94}, "neighbours": {"Pb": "6 S at 2.94 to 3.09 Å [PbS₆ trigonal prism]", "U1": "6 S (4 at 2.69 and 2 at 2.74 Å) [US₆ octahedron, angles 84 to 96°]", "U2": "6 S (2 at 2.64, 2 at 2.70 and 2 at 2.76 Å) [US₆ octahedron, angles 82 to 97°]", "S1": "3 U (1 at 2.74 and 2 at 2.76 Å) and 1 Pb at 3.09 Å", "S2": "2 U at 2.64 Å (95° apart) and 1 Pb at 2.94 Å", "S3": "2 U at 2.69 and 2.70 Å and 2 Pb at 2.95 and 2.99 Å"}, "shortest_distances_of_other_pairs_Å": {"U–U": 3.89}, "lowest_mixture_of_other_formulas": [{"formula": "PbU2S5", "space_group": "P2_1/c", "share_of_atoms": 0.923, "formation_energy_eV_per_atom": -1.529, "structure_is_from": "the Materials Project"}, {"formula": "PbS", "space_group": "Fm-3m", "share_of_atoms": 0.077, "formation_energy_eV_per_atom": -0.671, "structure_is_from": "the Materials Project"}], "energy_above_that_mixture_meV_per_atom": 104}, "structure": {"cell": {"a": 14.081, "b": 8.057, "c": 6.925, "beta": 109.57}, "sites": [["Pb", "4i", 0.2683, 0, 0.841], ["U", "2a", 0, 0, 0], ["U", "4h", 0, 0.2585, 0.5], ["S", "4i", 0.1066, 0, 0.4107], ["S", "4i", 0.3881, 0, 0.5653], ["S", "8j", 0.1137, 0.2304, 0.8986]], "relaxed_in": "r²SCAN+rVV10", "before_relaxation": {"source": "a calculated one from the Alexandria database", "space_group": "C2/m", "cell": {"a": 14.242, "b": 8.032, "c": 6.877, "beta": 108.76}, "sites": [["Pb", "4i", 0.2653, 0, 0.8376], ["U", "2a", 0, 0, 0], ["U", "4h", 0, 0.2561, 0.5], ["S", "4i", 0.105, 0, 0.4061], ["S", "4i", 0.3893, 0, 0.5623], ["S", "8j", 0.1125, 0.2307, 0.8989]]}}, "notes_on_the_results": {"notes": ["Through its 6 S, Pb shares edges with 2 Pb and 3 U, and corners with 7 U. Through its 6 S, U1 shares edges with 2 Pb and 4 U, and corners with 6 Pb. Through its 6 S, U2 shares edges with 2 Pb and 4 U, and corners with 4 Pb.", "The magnetic order is undecided, since the lowest states are too close to rank with confidence."]}, "run_times": {"relaxation_and_ground_state": ["The learned potential PET-OMat, first guess at the structure, which DFT may not use (13 atoms): 9 s on 4 vCPUs (Intel Xeon).", "r²SCAN+rVV10 single point (13 atoms, 30 k-points, spin-polarised): 28 s on 4 vCPUs (Intel Xeon).", "r²SCAN+rVV10 single point, 19 runs (light settings): from 9 s (13 atoms, 135 k-points) to 3.0 min (52 atoms, 36 k-points, spin-polarised) on 16 vCPUs, summing to 14 min.", "r²SCAN+rVV10 relaxation, 7 runs (spin-polarised): from 3.3 min (13 atoms, 120 k-points, 4 steps) to 34 min (52 atoms, 18 k-points, 8 steps) on 16 vCPUs (Intel Xeon), summing to 88 min.", "r²SCAN+rVV10 single point with band energies, 3 runs (13 atoms, 288 k-points, spin-polarised): from 48 s (bands at 52 k-points) to 61 s (bands at 150 k-points) on 16 vCPUs (Intel Xeon), summing to 2.7 min.", "r²SCAN+rVV10 single point with density of states (13 atoms, 60 k-points, 480-point k-mesh for the density of states, spin-polarised): 30 s on 16 vCPUs (Intel Xeon).", "r²SCAN+rVV10+SOC single point with density of states (13 atoms, 60 k-points, 480-point k-mesh for the density of states): 2.7 min on 16 vCPUs (Intel Xeon).", "Together these used 29 vCPU-hours."]}}